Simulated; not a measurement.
{"material": "amorphous Al₂Be₂O₅ on monolayer MoS₂", "family": "amorphous insulators on monolayer channels", "design": {"channel": "MoS2", "host": "Al", "guest": "Be", "share": 0.5, "nitrogen": 0}, "what": "one periodic stack of amorphous Al₂Be₂O₅ and monolayer MoS₂, with two interfaces", "formula": "Al32Be32Mo12H8O84S24", "method": "A stack is periodic, with one perfect trigonal prismatic sheet of 12 formula units between the two faces of a film of the insulator. The film was melted and quenched alone by the learned potential PET-MAD, with every mass set to 25 u, and four hydrogens on each face, which extra anions balance (two H₂O in an oxide). Restraints kept it within 21 Å, the anions apart, and each hydrogen on an anion near its face. That potential, with D3's dispersion, laid the sheet on the film and set the stack's height. Then r²SCAN+rVV10 relaxed its atoms for up to about eight steps at Γ, and r²SCAN at one other k-point lined up the sheet and the film's middle by the potentials at their atoms. The insulator's edges are medians over 6 cells of the glass alone, which PET-MAD quenched and r²SCAN relaxed. They are from PBE0 with 1/ε∞ of exact exchange, in one snapshot of PET-MAD's zero-point and 300 K vibrations. The sheet is cut from the 2H crystal, as r²SCAN+rVV10 relaxes that. Its edges are the free sheet's in HSE06, each moved as spin–orbit coupling moves r²SCAN's. The code is our DFT code, but for the crystal, the spin–orbit shifts and the glass's ε∞, which are VASP's.", "check_against_measurements": {"summary": "This method failed its check, against 20 barriers for holes by photoemission on MoS₂ and WS₂ of one or more layers. A change of insulator was 1.31 eV off (root mean square), where 0.5 was allowed and predicting no change gives 1.28. The values were 1.0 eV off, and the worst, one each of TiO₂ and ZnO, 2.5 eV. Three changes of channel on silica were 0.95 eV off, against 0.57. Six conduction edges by internal photoemission were from 0.4 eV too low to 1.4 eV too high. These figures are from before hydrogen was tethered to the anions in the melt. The channel's gap, which the barrier for electrons subtracts, is unchecked, as are the density, the permittivity and the bonds.", "properties": {}}, "caveats": ["The barriers rest on the dipoles of the film's faces, which the potential and the assumed amount of hydrogen set, and the standard errors leave that out. The potential feels no long-range field, and nothing keeps a film unpolarised. So a stack's barriers are for the film's middle, between faces whose own can differ by 2 eV. An insulator that is grown on a sheet may meet it quite differently, and its screening of the sheet's gap isn't included.", "A stack has a gap if r²SCAN gives it over 0.3 eV at its one k-point. The others are averaged in, and the mean is unsound if they are the majority.", "By our own rule, a cell is partly crystallised if its cations' strongest Bragg peak is over half a perfect crystal's. Glassy ones have 0.15 to 0.4 of it, and some lie between.", "The hybrid's gaps of these glasses can miss those of real films by about 2 eV either way. Silica's is 9.9 eV against a measured 8.9 (Afanas'ev and Stesmans, 2000).", "The quick quench leaves defects in some films, such as molecules of water, or silicon with under four anions."], "against_photoemission": "This very pair wasn't compared. In the check's Al₂O₃ on monolayer MoS₂, the insulator's conduction edge over the channel's valence edge is 0.31 eV above one group's measured value, and the barrier for holes is 0.61 eV below one group's measured value. In the check's Al₂O₃ on multilayer MoS₂, the barrier for holes is within 0.1 eV of the median of 2 series of measurements (whose values span 0.0 eV). In the check's Al₀.₅₇Hf₀.₄₃O₁.₇₂ on multilayer MoS₂, the barrier for holes is 0.18 eV below one group's measured value. In the check's Al₀.₇₁Hf₀.₂₉O₁.₆₅ on multilayer MoS₂, the barrier for holes is 0.25 eV below one group's measured value. This design may miss by another amount.", "this_stack": {"electron_barrier_ev": 3.41, "hole_barrier_ev": 2.169, "r2scan_gap_at_one_k_point_ev": 1.901}, "mean_of_all_stacks": {"electron_barrier_ev": 2.913, "hole_barrier_ev": 2.667, "percent_with_a_gap": 100.0}, "partly_crystallised": false, "strongest_bragg_peak_of_the_cations": 0.2, "closest_pair_across_without_hydrogen": {"atoms": "S–Be", "angstrom": 2.49}, "hydrogens_on_no_anion": 0, "oxygens_with_two_or_more_hydrogens": 0, "quench_ps": 15.0, "structure_from_learned_potential": {"lattice_angstrom": [[11.0, 0.0, 0.0], [-5.5, 9.526, 0.0], [0.0, 0.0, 23.487]], "sites_fractional": [["Mo", 0.1749, 0.6719, 0.0738], ["S", 0.8411, 0.3358, 0.0079], ["S", 0.8412, 0.3363, 0.14], ["Mo", 0.3414, 0.003, 0.0743], ["S", 0.0081, 0.6703, 0.0076], ["S", 0.0083, 0.6706, 0.1402], ["Mo", 0.1759, 0.1691, 0.0741], ["S", 0.8422, 0.8358, 0.0073], ["S", 0.8411, 0.8363, 0.1401], ["Mo", 0.3427, 0.5038, 0.0736], ["S", 0.0091, 0.1711, 0.0087], ["S", 0.007, 0.1677, 0.1389], ["Mo", 0.5079, 0.8374, 0.0735], ["S", 0.175, 0.5042, 0.0077], ["S", 0.1757, 0.5055, 0.1392], ["Mo", 0.5093, 0.3361, 0.0742], ["S", 0.175, 0.0023, 0.008], ["S", 0.1745, 0.0031, 0.1406], ["Mo", 0.6762, 0.6695, 0.0735], ["S", 0.3428, 0.3364, 0.0079], ["S", 0.3428, 0.3381, 0.1397], ["Mo", 0.8396, 0.0011, 0.0734], ["S", 0.5089, 0.6703, 0.0072], ["S", 0.5097, 0.6714, 0.1387], ["Mo", 0.6738, 0.1688, 0.074], ["S", 0.3412, 0.8373, 0.0075], ["S", 0.3417, 0.8368, 0.1402], ["Mo", 0.842, 0.5033, 0.0739], ["S", 0.5079, 0.1693, 0.0079], ["S", 0.508, 0.1697, 0.1406], ["Mo", 0.0079, 0.8363, 0.0741], ["S", 0.6751, 0.5013, 0.0078], ["S", 0.6763, 0.5034, 0.1399], ["Mo", 0.0078, 0.3368, 0.0741], ["S", 0.6738, 0.0032, 0.0073], ["S", 0.6739, 0.0025, 0.14], ["O", 0.478, 0.4149, 0.6377], ["Be", 0.9594, 0.4867, 0.3154], ["Be", 0.5289, 0.54, 0.8694], ["O", 0.8954, 0.9722, 0.4442], ["Al", 0.2321, 0.8937, 0.3739], ["Al", 0.3612, 0.8791, 0.7553], ["O", 0.3445, 0.5496, 0.2588], ["O", 0.6609, 0.9877, 0.834], ["O", 0.4528, 0.7159, 0.3613], ["Be", 0.92, 0.0577, 0.368], ["Al", 0.2678, 0.6113, 0.3364], ["Be", 0.4289, 0.3775, 0.7027], ["Be", 0.2871, 0.2233, 0.8495], ["O", 0.8278, 0.1004, 0.6321], ["Al", 0.1148, 0.2218, 0.7383], ["Al", 0.5911, 0.8841, 0.3313], ["O", 0.873, 0.0316, 0.8884], ["O", 0.5877, 0.5619, 0.3691], ["Al", 0.5898, 0.8034, 0.8102], ["O", 0.5612, 0.2843, 0.3076], ["Be", 0.1954, 0.1824, 0.4011], ["O", 0.6381, 0.4185, 0.4476], ["Be", 0.9694, 0.136, 0.46], ["Al", 0.0938, 0.6095, 0.4364], ["O", 0.0837, 0.1241, 0.352], ["O", 0.9726, 0.2548, 0.7237], ["Al", 0.1549, 0.2649, 0.3038], ["Be", 0.1803, 0.4914, 0.2463], ["O", 0.4102, 0.2207, 0.5044], ["Be", 0.7349, 0.895, 0.4222], ["O", 0.508, 0.7995, 0.6457], ["O", 0.4113, 0.5065, 0.4442], ["O", 0.252, 0.2864, 0.6899], ["O", 0.8394, 0.8872, 0.6852], ["Be", 0.6465, 0.2662, 0.6209], ["O", 0.1937, 0.171, 0.5852], ["O", 0.2988, 0.4089, 0.5412], ["Be", 0.8781, 0.9073, 0.7495], ["O", 0.3901, 0.9378, 0.6835], ["O", 0.5968, 0.038, 0.316], ["O", 0.1973, 0.414, 0.3517], ["Be", 0.1798, 0.89, 0.4687], ["Al", 0.3976, 0.6535, 0.699], ["Be", 0.4135, 0.0709, 0.4861], ["O", 0.1192, 0.5619, 0.2837], ["O", 0.9879, 0.4664, 0.3804], ["O", 0.1744, 0.3711, 0.7893], ["Be", 0.305, 0.5098, 0.4884], ["Be", 0.5592, 0.0445, 0.5478], ["O", 0.2432, 0.6804, 0.7092], ["Be", 0.7831, 0.8721, 0.2851], ["O", 0.7277, 0.2951, 0.7856], ["Al", 0.1077, 0.9429, 0.7905], ["Al", 0.0792, 0.6555, 0.7406], ["Al", 0.6901, 0.5654, 0.3104], ["Al", 0.0732, 0.9885, 0.5787], ["O", 0.899, 0.0178, 0.2609], ["Be", 0.001, 0.0151, 0.8768], ["O", 0.1408, 0.2024, 0.4596], ["O", 0.9484, 0.8004, 0.752], ["O", 0.212, 0.744, 0.6034], ["Be", 0.4033, 0.4374, 0.2602], ["O", 0.6389, 0.966, 0.4343], ["Al", 0.6699, 0.2151, 0.3229], ["Be", 0.0585, 0.7156, 0.6132], ["O", 0.3992, 0.9658, 0.5353], ["Be", 0.6851, 0.6932, 0.5084], ["O", 0.1056, 0.9488, 0.5102], ["O", 0.1616, 0.4935, 0.4589], ["Al", 0.4652, 0.6762, 0.5858], ["Be", 0.0463, 0.382, 0.7649], ["O", 0.2133, 0.7192, 0.3772], ["Al", 0.2614, 0.2409, 0.5167], ["O", 0.4753, 0.6372, 0.8449], ["Be", 0.6083, 0.5482, 0.6158], ["Al", 0.356, 0.4823, 0.8028], ["O", 0.6846, 0.0727, 0.718], ["Be", 0.4156, 0.1606, 0.774], ["O", 0.009, 0.4933, 0.7769], ["Al", 0.6472, 0.11, 0.787], ["O", 0.4347, 0.5311, 0.7361], ["Be", 0.5155, 0.6405, 0.4054], ["O", 0.0286, 0.0499, 0.7642], ["Be", 0.5178, 0.6557, 0.2553], ["O", 0.6786, 0.3822, 0.575], ["O", 0.3533, 0.254, 0.386], ["Al", 0.84, 0.7251, 0.8228], ["O", 0.3981, 0.7071, 0.5216], ["Al", 0.0672, 0.3688, 0.4044], ["Al", 0.5966, 0.3143, 0.5095], ["O", 0.9022, 0.9693, 0.5744], ["Al", 0.8108, 0.0608, 0.5579], ["O", 0.8431, 0.3263, 0.2844], ["Al", 0.8194, 0.5075, 0.63], ["O", 0.4669, 0.7953, 0.7605], ["Be", 0.8571, 0.9766, 0.6367], ["O", 0.2851, 0.008, 0.3179], ["O", 0.3379, 0.5486, 0.6335], ["Al", 0.2927, 0.7854, 0.537], ["O", 0.5613, 0.5376, 0.2564], ["O", 0.6884, 0.6156, 0.8803], ["O", 0.7328, 0.3519, 0.6739], ["O", 0.9141, 0.5405, 0.463], ["O", 0.5991, 0.6404, 0.5655], ["O", 0.3211, 0.9885, 0.4361], ["O", 0.4992, 0.2964, 0.7384], ["O", 0.4025, 0.3854, 0.8515], ["Al", 0.5632, 0.9833, 0.6609], ["O", 0.8195, 0.5249, 0.3363], ["O", 0.3114, 0.2827, 0.276], ["O", 0.8168, 0.7439, 0.2885], ["O", 0.9253, 0.1917, 0.4018], ["Be", 0.8548, 0.4489, 0.7978], ["O", 0.8331, 0.7122, 0.4987], ["O", 0.1615, 0.7439, 0.4886], ["O", 0.6131, 0.164, 0.4958], ["O", 0.7672, 0.919, 0.3546], ["O", 0.8431, 0.5713, 0.8135], ["O", 0.7472, 0.6141, 0.6496], ["O", 0.1848, 0.8282, 0.7755], ["Al", 0.9019, 0.7629, 0.6771], ["O", 0.0455, 0.8567, 0.6275], ["Be", 0.5728, 0.8524, 0.4862], ["O", 0.7274, 0.2631, 0.3951], ["O", 0.9785, 0.6344, 0.6783], ["O", 0.6311, 0.753, 0.4582], ["Al", 0.8013, 0.4485, 0.4059], ["Be", 0.2896, 0.7916, 0.6579], ["Al", 0.7378, 0.1494, 0.4463], ["Al", 0.3005, 0.3664, 0.6176], ["Be", 0.6528, 0.3272, 0.7317], ["O", 0.0868, 0.3213, 0.2468], ["Al", 0.3803, 0.1887, 0.3178], ["Al", 0.4893, 0.4147, 0.4139], ["O", 0.8741, 0.1746, 0.5011], ["O", 0.5961, 0.1135, 0.6096], ["O", 0.7489, 0.8122, 0.7945], ["Al", 0.9604, 0.8619, 0.4619], ["O", 0.9965, 0.8814, 0.8539], ["O", 0.1526, 0.1544, 0.8881], ["O", 0.4664, 0.0509, 0.7866], ["O", 0.6175, 0.8079, 0.2676], ["Be", 0.834, 0.163, 0.6914], ["O", 0.0668, 0.844, 0.4111], ["O", 0.2732, 0.1154, 0.8036], ["O", 0.9394, 0.5997, 0.575], ["Be", 0.8979, 0.6158, 0.5147], ["O", 0.6324, 0.9444, 0.5433], ["H", 0.8252, 0.341, 0.2454], ["H", 0.9892, 0.2948, 0.2537], ["H", 0.9095, 0.7741, 0.3028], ["H", 0.8563, 0.0517, 0.2345], ["H", 0.1461, 0.2171, 0.9148], ["H", 0.7529, 0.0118, 0.8566], ["H", 0.7203, 0.5508, 0.8901], ["H", 0.8814, 0.0913, 0.9198]]}, "structure_after_r2scan": {"lattice_angstrom": [[11.0, 0.0, 0.0], [-5.5, 9.526, 0.0], [0.0, 0.0, 23.487]], "sites_fractional": [["Mo", 0.1943, 0.6782, 0.0744], ["S", 0.8604, 0.3425, 0.008], ["S", 0.8607, 0.3431, 0.1409], ["Mo", 0.3608, 0.01, 0.0752], ["S", 0.0277, 0.6777, 0.0078], ["S", 0.0273, 0.6772, 0.1412], ["Mo", 0.1944, 0.1763, 0.0747], ["S", 0.8611, 0.8425, 0.0074], ["S", 0.8598, 0.8428, 0.1411], ["Mo", 0.361, 0.5102, 0.0742], ["S", 0.0277, 0.1771, 0.0087], ["S", 0.0255, 0.1736, 0.14], ["Mo", 0.5269, 0.8433, 0.0743], ["S", 0.1938, 0.5104, 0.008], ["S", 0.1935, 0.511, 0.1403], ["Mo", 0.5284, 0.3434, 0.0749], ["S", 0.1945, 0.0096, 0.0085], ["S", 0.1936, 0.01, 0.1417], ["Mo", 0.6951, 0.6761, 0.074], ["S", 0.3615, 0.3433, 0.0081], ["S", 0.3615, 0.3445, 0.1408], ["Mo", 0.8594, 0.0081, 0.074], ["S", 0.5278, 0.6765, 0.0076], ["S", 0.5285, 0.6768, 0.1398], ["Mo", 0.6935, 0.176, 0.0747], ["S", 0.3606, 0.8443, 0.008], ["S", 0.361, 0.8433, 0.1416], ["Mo", 0.8615, 0.5103, 0.0743], ["S", 0.5271, 0.1763, 0.0084], ["S", 0.5276, 0.1767, 0.1418], ["Mo", 0.027, 0.8435, 0.0747], ["S", 0.6945, 0.5085, 0.0081], ["S", 0.6963, 0.5105, 0.141], ["Mo", 0.0271, 0.3429, 0.0746], ["S", 0.6927, 0.0097, 0.0079], ["S", 0.6936, 0.009, 0.141], ["O", 0.47, 0.4091, 0.6383], ["Be", 0.9636, 0.488, 0.3148], ["Be", 0.5212, 0.5357, 0.8697], ["O", 0.8948, 0.9731, 0.4412], ["Al", 0.2199, 0.8907, 0.3732], ["Al", 0.3545, 0.8758, 0.7563], ["O", 0.3489, 0.5448, 0.2538], ["O", 0.6539, 0.9842, 0.8347], ["O", 0.4507, 0.7193, 0.3597], ["Be", 0.9218, 0.058, 0.3693], ["Al", 0.2644, 0.6156, 0.3387], ["Be", 0.4217, 0.3708, 0.703], ["Be", 0.2811, 0.2196, 0.8495], ["O", 0.8246, 0.1012, 0.6325], ["Al", 0.1061, 0.2177, 0.7388], ["Al", 0.5904, 0.8834, 0.3277], ["O", 0.8692, 0.0301, 0.8898], ["O", 0.5869, 0.5674, 0.3683], ["Al", 0.582, 0.7991, 0.8109], ["O", 0.5576, 0.2766, 0.3065], ["Be", 0.1952, 0.1798, 0.401], ["O", 0.6312, 0.4149, 0.4464], ["Be", 0.9719, 0.1371, 0.4604], ["Al", 0.0878, 0.6066, 0.4371], ["O", 0.0839, 0.1273, 0.351], ["O", 0.9645, 0.2521, 0.7246], ["Al", 0.1603, 0.2706, 0.304], ["Be", 0.1866, 0.4935, 0.2461], ["O", 0.4054, 0.2143, 0.5057], ["Be", 0.7348, 0.8991, 0.4191], ["O", 0.4961, 0.796, 0.6449], ["O", 0.4114, 0.5109, 0.4445], ["O", 0.2441, 0.281, 0.6909], ["O", 0.8296, 0.8835, 0.6862], ["Be", 0.6378, 0.2641, 0.6205], ["O", 0.1873, 0.166, 0.585], ["O", 0.2955, 0.4065, 0.542], ["Be", 0.87, 0.9041, 0.7505], ["O", 0.3815, 0.9351, 0.6847], ["O", 0.5994, 0.0381, 0.3118], ["O", 0.2004, 0.419, 0.3513], ["Be", 0.1651, 0.8815, 0.4679], ["Al", 0.3904, 0.6491, 0.6996], ["Be", 0.3899, 0.0637, 0.4869], ["O", 0.1254, 0.5666, 0.2828], ["O", 0.9894, 0.468, 0.3793], ["O", 0.1669, 0.3677, 0.79], ["Be", 0.304, 0.5155, 0.4906], ["Be", 0.5589, 0.0473, 0.546], ["O", 0.2365, 0.6765, 0.7091], ["Be", 0.7837, 0.8734, 0.2817], ["O", 0.7221, 0.2917, 0.7859], ["Al", 0.1004, 0.9387, 0.7907], ["Al", 0.074, 0.6521, 0.7402], ["Al", 0.6935, 0.5734, 0.3105], ["Al", 0.0651, 0.984, 0.5789], ["O", 0.8943, 0.0152, 0.2538], ["Be", 0.9961, 0.0121, 0.8771], ["O", 0.1411, 0.1995, 0.4594], ["O", 0.9395, 0.7964, 0.7527], ["O", 0.207, 0.748, 0.6033], ["Be", 0.4076, 0.4346, 0.2574], ["O", 0.6458, 0.976, 0.4324], ["Al", 0.6701, 0.2138, 0.3221], ["Be", 0.0522, 0.7154, 0.6131], ["O", 0.3993, 0.962, 0.5308], ["Be", 0.675, 0.6901, 0.5084], ["O", 0.092, 0.939, 0.5105], ["O", 0.1583, 0.4927, 0.4589], ["Al", 0.4535, 0.667, 0.5866], ["Be", 0.0391, 0.3795, 0.7656], ["O", 0.2088, 0.7207, 0.3783], ["Al", 0.259, 0.2403, 0.5175], ["O", 0.4674, 0.6336, 0.846], ["Be", 0.6009, 0.541, 0.6152], ["Al", 0.3487, 0.4794, 0.8033], ["O", 0.6757, 0.0694, 0.7176], ["Be", 0.4089, 0.1559, 0.7743], ["O", 0.0025, 0.4917, 0.7778], ["Al", 0.6408, 0.1063, 0.7872], ["O", 0.4288, 0.5284, 0.737], ["Be", 0.5127, 0.6442, 0.4052], ["O", 0.0202, 0.0464, 0.7656], ["Be", 0.5188, 0.6519, 0.2529], ["O", 0.6702, 0.3829, 0.5753], ["O", 0.3531, 0.2567, 0.3847], ["Al", 0.8329, 0.7217, 0.8236], ["O", 0.3782, 0.6886, 0.524], ["Al", 0.0688, 0.3711, 0.4039], ["Al", 0.5933, 0.3115, 0.5087], ["O", 0.8946, 0.9653, 0.5752], ["Al", 0.8093, 0.0624, 0.5586], ["O", 0.8456, 0.3284, 0.2842], ["Al", 0.814, 0.5052, 0.6303], ["O", 0.4601, 0.7918, 0.761], ["Be", 0.8488, 0.9735, 0.6375], ["O", 0.2756, 0.0052, 0.3173], ["O", 0.3287, 0.5421, 0.6353], ["Al", 0.2871, 0.7813, 0.5367], ["O", 0.5661, 0.5364, 0.2552], ["O", 0.6802, 0.6096, 0.8815], ["O", 0.7271, 0.3479, 0.6737], ["O", 0.9074, 0.5351, 0.4631], ["O", 0.5901, 0.6355, 0.5656], ["O", 0.3039, 0.9888, 0.4353], ["O", 0.4932, 0.2917, 0.7387], ["O", 0.3954, 0.3816, 0.8516], ["Al", 0.5528, 0.9803, 0.6607], ["O", 0.8165, 0.5265, 0.3365], ["O", 0.3124, 0.2815, 0.2749], ["O", 0.821, 0.7489, 0.2868], ["O", 0.9269, 0.195, 0.4024], ["Be", 0.8482, 0.4458, 0.7985], ["O", 0.8211, 0.705, 0.4978], ["O", 0.1555, 0.7413, 0.4887], ["O", 0.6286, 0.1737, 0.4979], ["O", 0.7674, 0.9221, 0.3517], ["O", 0.8317, 0.5652, 0.8153], ["O", 0.7394, 0.6097, 0.6502], ["O", 0.1775, 0.8243, 0.7756], ["Al", 0.8931, 0.7593, 0.6777], ["O", 0.0371, 0.854, 0.6285], ["Be", 0.5878, 0.8701, 0.4834], ["O", 0.7277, 0.2638, 0.3939], ["O", 0.9719, 0.6314, 0.6787], ["O", 0.6289, 0.7588, 0.4575], ["Al", 0.7954, 0.4477, 0.4051], ["Be", 0.283, 0.7892, 0.6583], ["Al", 0.7465, 0.1583, 0.4468], ["Al", 0.2927, 0.3615, 0.6186], ["Be", 0.6472, 0.3232, 0.7317], ["O", 0.0877, 0.324, 0.2475], ["Al", 0.3784, 0.1859, 0.3174], ["Al", 0.487, 0.4189, 0.4125], ["O", 0.8797, 0.1749, 0.5019], ["O", 0.5864, 0.1104, 0.6094], ["O", 0.7419, 0.8093, 0.7961], ["Al", 0.9481, 0.8548, 0.4614], ["O", 0.9904, 0.8775, 0.8547], ["O", 0.1481, 0.15, 0.8891], ["O", 0.4599, 0.0471, 0.7878], ["O", 0.6166, 0.8048, 0.2654], ["Be", 0.8262, 0.163, 0.6915], ["O", 0.053, 0.8342, 0.4107], ["O", 0.2661, 0.1115, 0.8036], ["O", 0.9332, 0.5983, 0.5749], ["Be", 0.8883, 0.6102, 0.5147], ["O", 0.6315, 0.9461, 0.5423], ["H", 0.8267, 0.3423, 0.2452], ["H", 0.9912, 0.3005, 0.2555], ["H", 0.9147, 0.7799, 0.3001], ["H", 0.8439, 0.0587, 0.2387], ["H", 0.1409, 0.2138, 0.915], ["H", 0.7446, 0.0084, 0.8571], ["H", 0.7125, 0.5424, 0.8852], ["H", 0.8849, 0.1, 0.9178]]}, "definitions": "The barrier for holes is the channel's valence edge less the insulator's, and that for electrons is the insulator's conduction edge less the channel's. By our own rule, the glass's valence edge passes over one filled level for every 20 anions, which in oxides usually puts it 0.2 to 0.7 eV under the highest, and with nitrogen can put it further. Its conduction edge passes over up to as many empty levels that are spread over fewer than ten atoms.", "run_times": ["r²SCAN and HSE06 on the channel in our DFT code, 2 runs (3 to 12 atoms): 8 to 30 s each on 16 vCPUs (AMD EPYC, Intel Xeon).", "melt, quench and vibrations of the glass with PET-MAD, 6 runs (135 atoms): 2,128 to 3,064 s each on 4 vCPUs (AMD EPYC).", "r²SCAN relaxation of the glass in our DFT code, 6 runs (135 atoms): 170 to 282 s each on 16 vCPUs (AMD EPYC, Intel Xeon).", "levels of the glass in our DFT code, once with HSE06 and twice with dielectric-dependent PBE0, 6 runs (135 atoms): 142 to 281 s each on 16 vCPUs (AMD EPYC, Intel Xeon).", "melt and quench of the film with PET-MAD, 16 runs (156 atoms): 2,187 to 2,995 s each on 4 vCPUs (AMD EPYC).", "relaxation of the sheet on the film with PET-MAD and D3, 16 runs (192 atoms): 535 to 878 s each on 4 vCPUs (AMD EPYC).", "r²SCAN+rVV10 relaxation of the stack in our DFT code, 16 runs (192 atoms): 55 to 105 s each on 16 vCPUs (AMD EPYC, Intel Xeon)."]}